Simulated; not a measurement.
{"formula": "CaHg(CO3)2", "space_group": "R-3", "property": "effective masses", "method": {"name": "r²SCAN without spin–orbit coupling or phonons, as the bare bands' conductivity masses, averaged over each edge's carriers at 300 K", "program": "The DFT code and BoltzTraP2 26.3.1", "known_error": "In our tests against HSE06 with spin–orbit coupling, r²SCAN's mean masses were 8% off for the electrons of 12 semiconductors and 13% off for the holes of nine, which were mostly too light."}, "notes": ["A carrier's mass is the harmonic mean over directions.", "The distance to the next band is the least at one k-point, among the states within 0.1 eV of the edge.", "Spin–orbit coupling on its heavy atoms can change the masses markedly.", "Coordinates of k are in the reciprocal axes of the conventional cell.", "The remaining notes are on the crystal's structure and ground state.", "The gap in r²SCAN is typically 20 to 30% too narrow, by our tests."], "values": {"electron_mass_mₑ": 0.96, "electron_masses_by_direction_mₑ": {"in the ab plane": 0.68, "along c": 5.1}, "electron_density_of_states_mass_mₑ": 1.3, "effective_density_of_conduction_states_at_300_K_per_cm3": 3.5e+19, "conduction_bottom_at": "Γ", "distance_to_the_next_conduction_band_eV": 2.79, "hole_mass_mₑ": 2.2, "hole_masses_by_direction_mₑ": {"in the ab plane": 1.8, "along c": 4.5}, "hole_density_of_states_mass_mₑ": 5.3, "effective_density_of_valence_states_at_300_K_per_cm3": 3e+20, "valence_top_at": "zone-boundary point k = (0.5, 0, 0.5)", "distance_to_the_next_valence_band_eV": 0.32}, "structure": {"cell": {"a": 5.039, "c": 16.746}, "sites": [["Ca", "3a", 0, 0, 0], ["Hg", "3b", 0, 0, 0.5], ["C", "6c", 0, 0, 0.2486], ["O", "18f", 0.0116, 0.2608, 0.7507]], "relaxed_in": "r²SCAN", "starting_structure": "a calculated one, made by putting other elements into a structure from the Materials Project or the Crystallography Open Database and relaxing it with the learned potential PET-OMat"}, "ground_state": {"method": "r²SCAN", "program": "dft", "energy_above_hull_meV_per_atom": 0, "magnetic_order": "none"}, "run_times": {"this_property": ["r²SCAN single point with band energies (10 atoms, 81 k-points, bands at 78 k-points): 13 s on 4 vCPUs (Intel Xeon).", "r²SCAN single point with band energies, 4 runs (10 atoms, 81 k-points): from 5 s (bands at 300 k-points) to 22 s (bands at 320 k-points) on 16 vCPUs, summing to 44 s.", "BoltzTraP2, band interpolation and Boltzmann transport (10 atoms, 3 bands, 595 irreducible k-points): 7 s on 4 vCPUs (AMD EPYC).", "Together these used 13 vCPU-minutes."]}}